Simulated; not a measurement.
{"formula": "LiMn3(HSeO3)6(SeO3)2", "space_group": "R-3", "property": "magnetic ground state among collinear orders", "method": {"name": "r²SCAN+U (U = 1.7 eV on Mn)", "program": "dft", "known_error": "On oxides and halides with a U in our tests, it told rightly whether a magnet has a net moment or is an antiferromagnet in 158 of 184, missed measured ordered moments by 0.3 μB on average, and gave an order to 10 of 11 that really have none. Its competing phases and elements may have used any of our builds. Put on one zero, their energies agreed within 0.13 meV per atom in nine of ten, but about one magnetic run in fifty ended in another state."}, "notes": ["The moments are spins alone, and a site's is that within a sphere whose radius is about 0.4 of its atom's shortest bond.", "In our tests on oxides, the gap in r²SCAN with a U missed measured ones by 0.5 eV on average, and was about as often too wide as too narrow."], "caution": "Some of these results are doubtful; see the notes after them.", "structure": {"cell": {"a": 11.136, "c": 14.955}, "sites": [["Li", "3a", 0, 0, 0], ["Mn", "9e", 0.5, 0, 0], ["H", "18f", 0.0869, 0.2571, 0.9086], ["Se", "6c", 0, 0, 0.3294], ["Se", "18f", 0.0368, 0.2844, 0.1182], ["O", "18f", -0.0009, 0.2758, 0.2269], ["O", "18f", 0.0117, 0.745, 0.2546], ["O", "18f", 0.0537, 0.1528, 0.3849], ["O", "18f", 0.072, 0.8902, 0.9182]], "relaxed_in": "r²SCAN+U (U = 1.7 eV on Mn)", "starting_structure": "a measured one from the Crystallography Open Database"}, "values": {"magnetic_order": "ferromagnetic", "kind_of_order_is_decided_in_this_method": true, "net_moment_μB_per_formula_unit": 12.0, "magnetisation_T": 0.26, "site_moments_μB": {"Mn": 3.34}, "list_of_orders": [{"order": "parallel spins", "energy_meV_per_magnetic_atom": 0}, {"order": "spins opposed in 1/3 of the Mn–Mn pairs at 5.57 Å and 1/3 at 5.93 Å", "energy_meV_per_magnetic_atom": 3.6}, {"order": "spins opposed in 2/3 of the Mn–Mn pairs at 5.57 Å and 1/3 at 5.93 Å", "energy_meV_per_magnetic_atom": 5.0}, {"order": "spins opposed in none of the Mn–Mn pairs at 5.57 Å and all at 5.93 Å", "energy_meV_per_magnetic_atom": 6.5}]}, "ground_state": {"method": "r²SCAN+U", "program": "dft", "energy_above_hull_meV_per_atom": 0}, "notes_on_the_results": {"notes": ["By their coarse meshes of k-points, the list's energies can be several meV off.", "This is the lowest state found from five collinear starts. The list's distances and energies, per Mn, are from rougher runs with fewer k-points, on the structure relaxed from parallel spins. With the full k-points, and relaxed only where that promised a gain, the best other state lies 3.6 meV per Mn higher. The list leaves out further states, from +7.3 up.", "The electrons with a U may settle in several states, and this is the lowest that a search found in this cell."]}}